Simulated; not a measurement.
{"formula": "Ti2PdZn5", "space_group": "I4/mmm", "property": "relaxed structure and formation energy", "method": {"name": "r²SCAN", "program": "dft", "known_error": "On alloys and other crystals with few anions or none in our tests, it missed measured formation enthalpies by 0.05 eV per atom and volumes by 1.5% on average. Its competing phases and elements may have used any of our builds. Put on one zero, their energies agreed within 0.13 meV per atom in nine of ten, but about one magnetic run in fifty ended in another state."}, "notes": ["A learned potential took the relaxation's first steps, and DFT finished it. No distortion of lower symmetry was looked for, except any that an order of spins or orbitals brings, so the crystal may be unstable against one.", "The hull is built from a list of measured and predicted phases of these elements, in the same method. Most of those were relaxed by a learned potential and then loosely by DFT, which in a few left the potential's cell as it was.", "In our tests the cohesive energies of 22 transition metals missed by 0.4 eV per atom on average, and a compound carries its elements' errors in proportion.", "The states at the Fermi level are averaged over about 0.1 eV.", "A label such as Zn1 counts that element's sites, in the structure's order.", "The formation energy is relative to ω-Ti (lower in r²SCAN than its usual form), fcc Pd (ferromagnetic in r²SCAN, unlike the real metal; the moments lower that metal by about 10 meV per Pd atom) and hcp Zn.", "Our list of phases has no other structure of this formula, so none was compared.", "r²SCAN can give a metal moments that are too large, or that the real one lacks, and can choose the wrong order."], "values": {"formation_energy_eV_per_atom": -0.322, "energy_above_hull_meV_per_atom": 45, "cohesive_energy_eV_per_atom": 2.93, "band_gap_eV": 0.0, "states_at_fermi_level_per_eV_per_atom": 0.34, "unenhanced_sommerfeld_coefficient_mJ_per_K2_per_mol_of_atoms": 0.81, "density_g_per_cm3": 7.52, "volume_Å3_per_atom": 14.6, "magnetic_order": "antiferromagnetic", "kind_of_order_is_decided_in_this_method": true, "net_moment_μB_per_formula_unit": 0.0, "dimensions_of_bonding": 3, "is_polar": false, "nearest_neighbours_Å": {"Pd–Zn": 2.68, "Zn–Zn": 2.68, "Ti–Zn": 2.73}, "neighbours": {"Ti": "8 Zn (4 at 2.73 and 4 at 2.85 Å) and 4 Ti at 2.76 Å [cuboctahedron]", "Pd": "12 Zn (8 at 2.68 and 4 at 2.76 Å) [cuboctahedron]", "Zn1": "8 Zn at 2.68 Å and 4 Pd at 2.76 Å [cuboctahedron]", "Zn2": "2 Pd at 2.68 Å, 6 Zn (2 at 2.68 and 4 at 2.76 Å) and 4 Ti (2 at 2.73 and 2 at 2.85 Å) [cuboctahedron]"}, "shortest_distances_of_other_pairs_Å": {"Ti–Pd": 3.75, "Pd–Pd": 3.9}, "lowest_mixture_of_other_formulas": [{"formula": "TiZn2", "space_group": "P6_3/mmc", "share_of_atoms": 0.75, "formation_energy_eV_per_atom": -0.29, "structure_is_from": "the Materials Project"}, {"formula": "PdZn", "space_group": "P4/mmm", "share_of_atoms": 0.25, "formation_energy_eV_per_atom": -0.596, "structure_is_from": "the Materials Project"}], "energy_above_that_mixture_meV_per_atom": 45}, "structure": {"cell": {"a": 3.901, "c": 15.353}, "sites": [["Ti", "4e", 0, 0, 0.2444], ["Pd", "2a", 0, 0, 0], ["Zn", "2b", 0, 0, 0.5], ["Zn", "8g", 0, 0.5, 0.12]], "relaxed_in": "r²SCAN", "before_relaxation": {"source": "a calculated one from the Alexandria database", "space_group": "I4/mmm", "cell": {"a": 3.918, "c": 15.609}, "sites": [["Ti", "4e", 0, 0, 0.2435], ["Pd", "2a", 0, 0, 0], ["Zn", "2b", 0, 0, 0.5], ["Zn", "8g", 0, 0.5, 0.1216]]}}, "run_times": {"relaxation_and_ground_state": ["The learned potential PET-MAD, first guess at the structure, which DFT may not use (8 atoms): 11 s on 4 vCPUs (Intel Xeon).", "r²SCAN single point, 8 runs: from 7 s (8 atoms, 72 k-points, spin-polarised) to 22 s (16 atoms, 196 k-points, spin-polarised, light settings) on 4 vCPUs (AMD EPYC), summing to 1.9 min.", "r²SCAN single point, 10 runs (spin-polarised): from 11 s (16 atoms, 200 k-points, light settings) to 60 s (32 atoms, 288 k-points) on 16 vCPUs (AMD EPYC), summing to 4.5 min.", "r²SCAN relaxation, 4 runs (spin-polarised): from 14 s (8 atoms, 400 k-points, 6 steps) to 1.9 min (32 atoms, 288 k-points, 6 steps) on 16 vCPUs (AMD EPYC), summing to 3.6 min.", "r²SCAN single point, 2 runs (spin-polarised, light settings): 87 s (8 atoms, 400 k-points) and 2.4 min (16 atoms, 196 k-points) on 4 vCPUs (AMD EPYC).", "r²SCAN single point with band energies (16 atoms, 576 k-points, bands at 111 k-points, spin-polarised): 48 s on 16 vCPUs (AMD EPYC).", "Together these used 2.8 vCPU-hours."]}}